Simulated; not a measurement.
{"formula": "C8H7CuIN3", "space_group": "P-1", "property": "effective masses", "method": {"name": "r²SCAN+rVV10 without spin–orbit coupling or phonons, as the bare bands' conductivity masses, averaged over each edge's carriers at 300 K", "program": "The DFT code and BoltzTraP2 26.3.1"}, "notes": ["A carrier's mass is the harmonic mean over directions.", "The distance to the next band is the least at one k-point, among the states within 0.1 eV of the edge.", "A density-of-states mass gives the effective density of states at 300 K, and can lie under the conductivity mass where a band isn't parabolic.", "Spin–orbit coupling on its heavy atoms can change the masses markedly.", "Coordinates of k are in the reciprocal axes of the conventional cell.", "The remaining notes are on the crystal's structure and ground state.", "r²SCAN binds monovalent Cu in halides too weakly against divalent Cu and the metal, by 0.3 to 0.5 eV for each Cu atom in our tests against measurement. So it makes the real CuCl, CuBr and CuI unstable, and halides with less Cu too stable.", "r²SCAN+rVV10 puts Cu's and Ag's filled d levels too high, so such a compound's gap is typically 0.6 to 1.1 eV too narrow, and can close."], "caution": "Some of these results are doubtful; see the notes after them.", "structure": {"cell": {"a": 8.007, "b": 8.105, "c": 8.572, "alpha": 113.85, "beta": 101.05, "gamma": 109.36}, "sites": [["Cu", "2i", 0.2248, 0.093, 0.4584], ["C", "2i", 0.1562, 0.8051, 0.0871], ["C", "2i", 0.1582, 0.6425, 0.9478], ["C", "2i", 0.2518, 0.5418, -0.0075], ["C", "2i", 0.3325, 0.7742, 0.3102], ["C", "2i", 0.3382, 0.5292, 0.6096], ["C", "2i", 0.3454, 0.6122, 0.1785], ["C", "2i", 0.4522, 0.5205, 0.2385], ["C", "2i", 0.4708, 0.715, 0.7557], ["N", "2i", 0.239, 0.8694, 0.267], ["N", "2i", 0.3861, 0.3829, 0.6142], ["N", "2i", 0.3987, 0.3189, 0.1504], ["H", "2i", 0.0841, 0.887, 0.0568], ["H", "2i", 0.0873, 0.5963, 0.8058], ["H", "2i", 0.2101, 0.4904, 0.505], ["H", "2i", 0.2537, 0.4129, 0.885], ["H", "2i", 0.2902, 0.2118, 0.0257], ["H", "2i", 0.3957, 0.8259, 0.4553], ["H", "2i", 0.4802, 0.8637, 0.8011], ["I", "2i", 0.1288, 0.9371, 0.683]], "relaxed_in": "r²SCAN+rVV10", "starting_structure": "a measured one from the Crystallography Open Database"}, "values": {"electron_mass_mₑ": 9.3, "electron_masses_by_direction_mₑ": {"at 14° from c": 6.4, "at 20° from [111]": 10, "at 15° from [1−1−1]": 15}, "electron_density_of_states_mass_mₑ": 7.7, "effective_density_of_conduction_states_at_300_K_per_cm3": 5.4e+20, "conduction_bottom_at": "Γ", "distance_to_the_next_conduction_band_eV": 0.26, "hole_mass_mₑ": 8.5, "hole_masses_by_direction_mₑ": {"at 5° from a": 5.0, "at 13° from c": 10, "at 6° from the normal to the ac plane": 19}, "hole_density_of_states_mass_mₑ": 6.4, "effective_density_of_valence_states_at_300_K_per_cm3": 4e+20, "valence_top_at": "zone-boundary point k = (0.5, −0.5, 0)", "distance_to_the_next_valence_band_eV": 0.12}, "ground_state": {"method": "r²SCAN+rVV10", "program": "dft", "energy_above_hull_meV_per_atom": 193, "magnetic_order": "none"}, "notes_on_the_results": {"notes": ["The remaining notes are on the crystal's structure and ground state.", "Its volume ends 6% smaller than in the measured structure from which it began. The calculation leaves out thermal and zero-point expansion."], "on_the_method": {"known_error": "We have no test on bands as narrow as its electrons' and holes', whose masses depend strongly on the functional, and whose real carriers often hop as small polarons."}}, "run_times": {"this_property": ["r²SCAN+rVV10 single point with band energies, 5 runs (40 atoms, 3×3×3 k-mesh): from 16 s (bands at 63 k-points) to 35 s (bands at 320 k-points) on 16 vCPUs (AMD EPYC), summing to 2.2 min.", "BoltzTraP2, band interpolation and Boltzmann transport (40 atoms, 7 bands, 471 irreducible k-points): 8 s on 4 vCPUs (AMD EPYC).", "Together these used 37 vCPU-minutes."]}}